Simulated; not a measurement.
{"formula": "CuHgPdO4", "space_group": "Imma", "property": "refractive index and optical absorption", "method": {"name": "r²SCAN by independent particles, moved to HSE06's gap, without excitons, local fields, phonons or spin–orbit coupling", "program": "dft", "known_error": "We have no test on magnets, and in our tests on 54 other crystals with direct gaps over 1.2 eV, it missed the refractive index measured below the gap by 3% on average."}, "notes": ["The onsets share the error of HSE06's gap. In our tests on nine magnetic oxides of copper, HSE06's gap was always wider than the measured one, by 1.4 eV on average.", "The remaining notes are on the crystal's structure and ground state.", "r²SCAN binds monovalent Cu in oxides too weakly against divalent Cu and the metal, by about 0.1 eV for each Cu atom in our test against measurement. So it makes Cu₂O unstable against CuO and Cu, though the real one is stable.", "r²SCAN can choose the wrong magnetic order, or give one to a crystal that really has none."], "caution": "Some of these results are doubtful; see the notes after them.", "values": {"refractive_index_at_long_wavelengths": 2.73, "electronic_permittivity": 7.47, "refractive_index_at_589_nm": 3.12, "refractive_index_at_589_nm_by_polarisation": {"along a": 3.03, "along b": 3.23, "along c": 3.11}, "birefringence_at_long_wavelengths": 0.156, "birefringence_at_589_nm": 0.203, "abbe_number": null, "onset_of_direct_absorption_at_1_per_μm_eV": 2.33, "onset_above_band_gap_eV": 0.62, "onset_of_direct_absorption_at_10_per_μm_eV": 2.56, "direct_absorption_at_589_nm_per_μm": 0.38, "efficiency_of_an_ideal_solar_cell_0.5_μm_thick_by_direct_absorption_percent": 13.4}, "structure": {"cell": {"a": 5.717, "b": 6.162, "c": 9.777}, "sites": [["Cu", "4c", 0.25, 0.25, 0.25], ["Hg", "4e", 0, 0.25, 0.6627], ["Pd", "4a", 0, 0, 0], ["O", "8h", 0, 0.0432, 0.2047], ["O", "8i", 0.226, 0.25, 0.9993]], "relaxed_in": "r²SCAN", "starting_structure": "a calculated one from the Alexandria database"}, "ground_state": {"method": "r²SCAN", "program": "dft", "energy_above_hull_meV_per_atom": 20, "magnetic_order": "antiferromagnetic"}, "notes_on_the_results": {"notes": ["Every transition is moved up by 1.40 eV, which makes the least direct gap 2.00 eV, as in HSE06. The band gap in HSE06 is 1.72 eV, and without phonons nothing is absorbed between the two.", "The transition across r²SCAN's least direct gap is weak: its Kane energy 2|p|²/m is 0.04 eV, as a mean over polarisations (0.00 along a, 0.08 along b and 0.05 along c). That is summed over the 2 transitions within about 0.03 eV of the lowest. The first transition at that point whose mean Kane energy is 1 eV or more lies 1.47 eV higher.", "Direct absorption that is under 1 per μm, but can still matter in a thick piece, begins at the least direct gap of 2.00 eV.", "Some polarisation reaches 1 per μm at 2.22 eV, and at 2.37 eV all of them do, a spread of 0.15 eV. By axis, it is first reached at 2.37 eV along a, 2.22 eV along b and 2.35 eV along c.", "Up to 9 eV, the mean ε₂, smoothed by 0.1 eV, has a peak of 9.9 at 4.0 eV.", "Light of 589 nm lies above the direct gap, so the index there is the real part of a complex one, which we haven't tested and which can change fast with the wavelength. The mean index rises by 0.5220 from 656 to 486 nm, for an Abbe number of 4.1, which doesn't count, since the crystal absorbs at or near those wavelengths.", "Sunlight (AM1.5G) offers 22.0 mA/cm² above the band gap of 1.72 eV, of which a film 500 nm thick on a mirror, with no reflection at its front, absorbs 10.4 by direct transitions. With only the radiative loss of a perfect absorber with that gap, a film's efficiency would be 13.4%. That is as uncertain as the absorption near the edge.", "The shift exceeds the gap that it corrects, so the strength of the absorption near the edge is uncertain. Where that absorption is strong, the index is uncertain too, even at long wavelengths. In a magnet one shift for all transitions is crude, and those within an ion's own shell, which colour many such crystals, are missing. Its magnetic order, with its orbitals, has less symmetry than the given structure, and so adds to any difference between polarisations. Domains, or warmth, would average that part out. If p, d or f levels of Hg form a band edge, spin–orbit coupling mixes them, which can brighten a weak or forbidden transition, though not one that parity forbids, and can shrink the spread between polarisations.", "The order of its spins splits polarisations that the given structure makes alike, so the spread of the onsets is unsure, and the birefringence may owe something to that order.", "The remaining notes are on the crystal's structure and ground state.", "Without a U, the gap in r²SCAN of a compound with moments on an open d shell can be several times too narrow."]}, "run_times": {"this_property": ["HSE06 single point with band energies (28 atoms, 30 k-points, bands at 7 k-points, spin-polarised): 2.8 min on 16 vCPUs (Intel Xeon).", "r²SCAN single point with independent-particle optics (28 atoms, 128 k-points, 64-point k-mesh for the optics, 260 bands, k·p interpolation between the k-points, spin-polarised): 83 s on 16 vCPUs (AMD EPYC).", "r²SCAN single point with independent-particle optics (28 atoms, 128 k-points, 1 k-point for the optics, 56 empty bands, spin-polarised): 43 s on 16 vCPUs (AMD EPYC).", "Together these used 78 vCPU-minutes."]}}